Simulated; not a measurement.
{"formula": "Y3Mg7Pt4", "space_group": "C2/m", "property": "orbital make-up of the electronic states", "method": {"name": "r²SCAN, with Löwdin's projections of the states", "program": "our DFT code", "known_error": "In our tests on 61 crystals, our DFT code and VASP agreed within 0.05 eV on a centre and 1 point on a share nine times in ten, but another choice of orbitals often changes a share by 10 to 60% of itself, and typically moves a centre by 0.1 eV, or by 0.3 for an early metal's d and 0.7 for a metal's p."}, "notes": ["Our DFT code projects the states on free atoms' orbitals, made orthogonal by Löwdin's method, and our own script averages over energy, so counts and shares are approximate.", "A shell's centre is the mean energy of the middle 80% of its filled states, over all its element's atoms, and its marks are the means around their 10% and 90% points. Its count includes its share of the bonds, so a formally empty shell has one too.", "Energies are from the Fermi level, and states are counted down to −12 eV, or −17 for Y 4d. A shell may have gaps between its marks, so its centre is a mean and needn't be a level. Weight in a distant band can pull a mark far out, and the centre too.", "Densities of states are of both spins, and are converged to about 5%, except beside narrow peaks and in dips. Those at the Fermi level are averaged over about 0.1 eV, so beside a steep edge they take in its tail.", "The d shell of Y is wide enough to take in part of the neighbours' states, so its weight in the filled states and at the Fermi level can be too high.", "These states are calculated without spin–orbit coupling, which would split Pt 5d."], "caution": "Some of these results are doubtful; see the notes after them.", "values": {"filled_shells": {"Y 4d": {"electrons_per_atom": 2.2, "centre_eV": -2.39, "lower_mark_eV": -4.7, "upper_mark_eV": -0.2}, "Pt 5d": {"electrons_per_atom": 9.3, "centre_eV": -3.5, "lower_mark_eV": -4.2, "upper_mark_eV": -2.7}}, "states_at_the_fermi_level_per_eV_per_atom": 0.54, "mean_states_per_eV_per_atom_in_ranges_from_the_fermi_level": {"−1.5 to 0 eV": 0.38, "−0.3 to 0 eV": 0.51, "0 to 0.3 eV": 0.54, "0 to 1.5 eV": 0.6}, "shares_at_the_fermi_level_percent": {"Y 4d": 39, "Pt 5d": 9, "the rest": 52}, "states_at_the_fermi_level_per_eV_per_atom_of_its_element": {"Y 4d": 0.99, "Pt 5d": 0.17}}, "structure": {"cell": {"a": 15.96, "b": 4.221, "c": 10.423, "beta": 123.83}, "sites": [["Y", "2a", 0, 0, 0], ["Y", "4i", 0.3023, 0, 0.2845], ["Mg", "2c", 0, 0, 0.5], ["Mg", "4i", 0.1704, 0, 0.4314], ["Mg", "4i", 0.3207, 0, 0.9877], ["Mg", "4i", 0.4864, 0, 0.7064], ["Pt", "4i", 0.1106, 0, 0.8169], ["Pt", "4i", 0.3354, 0, 0.7427]], "relaxed_in": "r²SCAN", "starting_structure": "a calculated one from the Alexandria database"}, "ground_state": {"method": "r²SCAN", "program": "our DFT code", "energy_above_hull_meV_per_atom": 55, "magnetic_order": "none"}, "notes_on_the_results": {"notes": ["Within 1.5 eV of the Fermi level the density of states, per eV and atom and averaged over about 0.1 eV, is highest (0.69) at +1.05 eV. Within 1.5 eV of the Fermi level it is lowest (0.27) at −1.20 eV.", "The rest of the states lies in shells that aren't named, such as most elements' outer s, or in no orbital, as between the atoms. At the Fermi level it is so large that the named shells are a poor description. Most metals' empty p shells aren't projected on, so their neighbours' counts and shares take in part of that weight."]}, "run_times": {"this_property": ["Our DFT code, r²SCAN single point with density of states (14 atoms, 9×9×9 k-mesh, 17×17×17 k-mesh for the density of states): 5.2 min on 16 vCPUs (Intel Xeon)."]}}